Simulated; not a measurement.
{"formula": "CsCdUBr6", "space_group": "P312", "property": "magnetic ground state among collinear orders", "method": {"name": "r²SCAN+U (U = 1 eV on uranium)", "program": "dft", "known_error": "On oxides and halides of Ce and uranium we have tested it on only two measured magnets, which are too few to give its error."}, "notes": ["The moments are spins alone, and a site's is that within a sphere whose radius is about 0.4 of its atom's shortest bond.", "The values with spin–orbit coupling rest on a further run, with no atom moved and the spins started along c. All the others leave it out. A small change in an actinide's spin doesn't show that the coupling matters little.", "The moments on uranium are the spins alone, without the orbital moment, which opposes the spin and is usually as large or larger. The real moments on uranium, and their order, may be quite different, or they may vanish.", "In our tests on UO₂, CeO₂ and CeF₃, the gap in r²SCAN+U was about 1 to 3 eV too narrow (against the measured gaps in Chen and Kaltsoyannis, J. Phys. Chem. C 126, 11426, 2022; Lukens et al., Chemical Science, 2023; and Itoh et al., Journal of Luminescence, 2009).", "With spin–orbit coupling a gap in r²SCAN+U is usually too narrow, so it needn't be nearer the real one than the gap without."], "caution": "Some of these results are doubtful; see the notes after them.", "values": {"magnetic_order": "ferromagnetic", "kind_of_order_is_decided_in_this_method": false, "net_moment_μB_per_formula_unit": 3.0, "magnetisation_T": 0.091, "site_moments_μB": {"U": 2.79}, "with_spin_orbit": {"sizes_of_spin_moments_μB": {"U": 2.68}, "net_spin_moment_μB_per_formula_unit": 2.9}, "without_it_on_the_same_k_points": {"sizes_of_spin_moments_μB": {"U": 2.79}, "net_spin_moment_μB_per_formula_unit": 3.0}, "list_of_orders": [{"order": "spins opposed in none of the U–U pairs at 7.40 Å and all at 8.11 Å", "energy_meV_per_magnetic_atom": -0.1}, {"order": "parallel spins", "energy_meV_per_magnetic_atom": 0}, {"order": "spins opposed in 2/3 of the U–U pairs at 7.40 Å and none at 8.11 Å", "energy_meV_per_magnetic_atom": 0.1}, {"order": "spins opposed in 2/3 of the U–U pairs at 7.40 Å and all at 8.11 Å", "energy_meV_per_magnetic_atom": 0.1}]}, "structure": {"cell": {"a": 7.405, "c": 8.105}, "sites": [["Cs", "1a", 0, 0, 0], ["Cd", "1d", "1/3", "2/3", 0.5], ["U", "1f", "2/3", "1/3", 0.5], ["Br", "6l", 0.0136, 0.3775, 0.2964]], "relaxed_in": "r²SCAN+U (U = 1 eV on uranium)", "starting_structure": "a calculated one from the Alexandria database"}, "ground_state": {"method": "r²SCAN+U", "program": "dft", "energy_above_hull_meV_per_atom": 36}, "notes_on_the_results": {"notes": ["By their coarse meshes of k-points, the list's energies can be several meV off.", "The magnetic order is undecided, since the lowest states are too close to rank with confidence. One of them has opposed spins and no net moment, and the values are for another. The spins lie 7.4 Å or more apart and hardly couple, so they would be paramagnetic at all but the lowest temperatures.", "This is the lowest state found from five collinear starts. The list's distances and energies, per U, are from rougher runs with fewer k-points, on the structure relaxed from parallel spins. With the full k-points, and relaxed only where that promised a gain, the best other state lies within 0.1 meV per U of it. The list leaves out the state without moments, which lies at +2766.", "The electrons with a U may settle in several states, and this is the lowest that a search found in this cell."]}}